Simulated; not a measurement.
{"formula": "ScAuIn2", "space_group": "P4/mmm", "property": "plasma frequency and Fermi velocity", "method": {"name": "r²SCAN", "program": "The DFT code and BoltzTraP2 26.3.1", "known_error": "In our tests on 28 metals, its plasma frequencies missed the measured ones by 13% in the median and were mostly too high, most of all in the magnets Fe and FeSn, at 1.7 and 2.6 times the measured."}, "notes": ["BoltzTraP2 interpolated the bands from 231 irreducible k-points. The sums over the Fermi surface are at 300 K, without spin–orbit coupling. The plasma frequency is Drude's, unscreened. All electrons are taken to have one mean free path λ, which isn't calculated. Correlations that make electrons heavier are left out."], "structure": {"cell": {"a": 4.362, "c": 4.339}, "sites": [["Sc", "1a", 0, 0, 0], ["Au", "1c", 0.5, 0.5, 0], ["In", "2e", 0, 0.5, 0.5]], "relaxed_in": "r²SCAN", "starting_structure": "a calculated one from the Alexandria database"}, "values": {"plasma_frequency_eV": 5.91, "rms_fermi_velocity_1e5_m_per_s": 7.89, "resistivity_times_mean_free_path_1e-16_ohm_m2": 11.6, "lowest_plasma_frequency_eV": 5.58, "highest_plasma_frequency_eV": 6.07, "resistivity_times_mean_free_path_along_best_axis_1e-16_ohm_m2": 11.0, "resistivity_times_mean_free_path_along_worst_axis_1e-16_ohm_m2": 13.0}, "ground_state": {"method": "r²SCAN", "program": "dft", "energy_above_hull_meV_per_atom": 66, "magnetic_order": "none"}, "notes_on_the_results": {"notes": ["The plasma frequency is 6.07 eV in the ab plane and 5.58 along c, with a root mean square of 5.91. On their own k-mesh, these sums have 0.44 states per eV and atom at the Fermi level.", "The resistivity times λ is 11.0 × 10⁻¹⁶ Ω m² in the ab plane and 13.0 along c, with a harmonic mean of 11.6."]}, "run_times": {"this_property": ["r²SCAN single point with band energies, 3 runs (4 atoms, 588 k-points): from 10 s (bands at 100 k-points) to 13 s (bands at 320 k-points) on 4 vCPUs (Intel Xeon), summing to 34 s.", "BoltzTraP2, band interpolation and Boltzmann transport, 2 runs (4 atoms, 5 bands): 11 s (100 irreducible k-points) and 11 s (231 irreducible k-points) on 4 vCPUs (AMD EPYC).", "Together these used 3.7 vCPU-minutes."]}}